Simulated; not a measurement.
{"formula": "Zr8O2N3", "space_group": "C2/m", "property": "electric field gradients and quadrupole couplings", "method": {"name": "r²SCAN", "program": "dft", "known_error": "In our tests on 74 crystals, 83 quadrupole couplings of various elements lay typically 10% from the measured ones, and within 25% four times in five, though small ones can be far off."}, "notes": ["The gradients are for atoms at rest. Vzz is the tensor's principal value of largest size. A coupling is the size of eQVzz/h, for the isotope's tabulated quadrupole moment Q (Stone, IAEA, INDC(NDS)-0833, 2021). A site's number counts its element's sites in the structure's order."], "caution": "Some of these results are doubtful; see the notes after them.", "values": {"sites": {"Zr1": {"Vzz_1e21_V_per_m2": -2.6, "asymmetry": 0.99, "isotope": "91Zr", "quadrupole_coupling_size_MHz": 11.0, "highest_NQR_line_MHz": 2.93}, "Zr2": {"Vzz_1e21_V_per_m2": 5.93, "asymmetry": 0.45, "isotope": "91Zr", "quadrupole_coupling_size_MHz": 25.2, "highest_NQR_line_MHz": 7.3}, "Zr3": {"Vzz_1e21_V_per_m2": 6.5, "asymmetry": 0.48, "isotope": "91Zr", "quadrupole_coupling_size_MHz": 27.7, "highest_NQR_line_MHz": 7.96}, "O": {"Vzz_1e21_V_per_m2": -1.67, "asymmetry": 0.84, "isotope": "17O", "quadrupole_coupling_size_MHz": 1.03, "highest_NQR_line_MHz": 0.281}, "N1": {"Vzz_1e21_V_per_m2": -1.53, "asymmetry": 0.43, "Vzz_axis": "at 64° to its shortest bond (to Zr)", "isotope": "14N", "quadrupole_coupling_size_MHz": 0.755, "highest_NQR_line_MHz": 0.649}, "N2": {"Vzz_1e21_V_per_m2": -0.44, "asymmetry": 0.82, "Vzz_axis": "at 50° to its shortest bond (to Zr)", "isotope": "14N", "quadrupole_coupling_size_MHz": 0.216, "highest_NQR_line_MHz": 0.206}}}, "structure": {"cell": {"a": 10.488, "b": 6.536, "c": 5.626, "beta": 90.71}, "sites": [["Zr", "4i", 0.1213, 0, 0.6718], ["Zr", "4i", 0.3789, 0, 0.3338], ["Zr", "8j", 0.1243, 0.2444, 0.1686], ["O", "4i", 0.2587, 0, 0.9947], ["N", "2a", 0, 0, 0], ["N", "4h", 0, 0.2474, 0.5]], "relaxed_in": "r²SCAN", "starting_structure": "a calculated one from the Alexandria database"}, "ground_state": {"method": "r²SCAN", "program": "dft", "energy_above_hull_meV_per_atom": 49, "magnetic_order": "none"}, "notes_on_the_results": {"notes": ["By Löwdin's projections, N1's p orbital along the axis of Vzz holds 1.43 electrons, and the two across it 1.39 each on average; N2's p orbital along the axis of Vzz holds 1.40 electrons, and the two across it 1.39 each on average. These counts move charge from anions to cations, so they compare only between sites with like neighbours, and to about 0.03 electron. In our tests an imbalance of under 0.2 electron followed the gradient poorly.", "At Zr1, Zr2, Zr3 and O, a coarser mesh of k-points may change the gradient by up to a quarter, or by 0.04 × 10²¹ V/m² where it is small.", "Where the asymmetry is near 1, Vzz's sign and axis say little."]}, "run_times": {"this_property": ["r²SCAN single point with electric field gradients, 2 runs (13 atoms): 10 s (480 k-points) and 20 s (960 k-points) on 16 vCPUs (AMD EPYC).", "r²SCAN single point (13 atoms, 480 k-points): 18 s on 16 vCPUs (AMD EPYC).", "Together these used 13 vCPU-minutes."]}}